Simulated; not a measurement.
{"material": "amorphous Hf₀.₇Al₀.₃O₁.₅₉N₀.₁₈ on SiGe", "family": "amorphous insulators on silicon, germanium and other cubic channels", "design": {"channel": "SiGe", "host": "Hf", "guest": "Al", "share": 0.3, "nitrogen": 0.1}, "what": "one periodic stack of amorphous Hf₀.₇Al₀.₃O₁.₅₉N₀.₁₈ and SiGe(001), with two interfaces", "formula": "Al13Hf31Ge44N9O84Si44", "method": "A stack is periodic, with two abrupt interfaces on SiGe(001), and has no native oxide, interlayer, hydrogen or fixed charge. The insulator has just enough extra anions to take the electrons of the faces' cut bonds. The channel is an unstrained, ordered cell of eight atoms, and not a random alloy. The insulator was melted and quenched between the faces by the learned potential PET-MAD, with every mass set to 25 u, under restraints that keep the channel whole, its back bonds free of anions, the anions apart and the film unpolarised. Then r²SCAN relaxed it for up to about eight steps at one k-point, with the channel's inner planes held, and lined up the two sides by the potentials at their atoms. The insulator's edges are medians over 6 cells of the glass alone, which PET-MAD quenched and r²SCAN relaxed. They are from PBE0 with 1/ε∞ of exact exchange, in one snapshot of PET-MAD's zero-point and 300 K vibrations. The channel's edges are HSE06's at r²SCAN's lattice, with the valence edge raised as spin–orbit coupling raises r²SCAN's. The code is our DFT code, but for the channel's lattice and spin–orbit shift and the glass's ε∞, which are VASP's.", "check_against_measurements": {"summary": "This method failed its check, against internal photoemission from one group on 12 channels and photoemission from seven groups on silicon. Between channels, a change in the insulator's conduction edge over the channel's valence edge was 0.68 eV off (root mean square), where 0.5 was allowed and predicting no change gives 0.70. A change of insulator was 0.69 eV off for electrons, against 0.64, and 0.87 for holes, against 0.92. Without silica, both were about twice as far off as predicting no change. Against internal photoemission, the conduction edges of insulators other than silica lay 0.5 eV too low on silicon, on average, and 0.5 eV too high on germanium. Barriers for holes were 0.7 eV too high on average, and Al₂O₃'s and HfO₂'s on silicon 0.9 to 2.3 eV too high. Nine of the alloy channels weren't compared, SiGe among them. The channel's gap, which the barrier for electrons subtracts, is unchecked, as are the density, the permittivity and the bonds.", "properties": {}}, "caveats": ["The potential feels no long-range field, and it sets where the ions near the interface end up, and so the interface's dipole. Melting eight pairs again in r²SCAN moved their mean barriers by up to 0.7 eV, and the standard errors leave that out.", "A stack has a gap if r²SCAN gives it over 0.3 eV at its one k-point. The others are averaged in, and the mean is unsound if they are the majority.", "By our own rule, a cell is partly crystallised if its cations' strongest Bragg peak is over half a perfect crystal's. Glassy ones have 0.15 to 0.4 of it, and some lie between.", "The hybrid's gaps of these glasses can miss those of real films by about 2 eV either way. Silica's is 9.9 eV against a measured 8.9 (Afanas'ev and Stesmans, 2000)."], "this_stack": {"electron_barrier_ev": 1.957, "hole_barrier_ev": 2.625, "r2scan_gap_at_one_k_point_ev": 1.018}, "mean_of_all_stacks": {"electron_barrier_ev": 1.934, "hole_barrier_ev": 2.651, "percent_with_a_gap": 100.0}, "partly_crystallised": false, "strongest_bragg_peak_of_the_cations": 0.243, "mean_atom_of_the_channel_faces": {"bonds_to_insulator_anions": 2.0, "bonds_to_insulator_cations": 0.062, "bonds_along_the_face": 0.0, "share_with_under_four_bonds": 0.0}, "largest_force_left_ev_angstrom": 0.076, "quench_ps": 13.8, "structure_from_learned_potential": {"lattice_angstrom": [[11.106, 0.0, 0.0], [0.0, 11.106, 0.0], [0.0, 0.0, 30.328]], "sites_fractional": [["Si", 0.9996, 0.0264, 0.4618], ["Ge", 0.2228, 0.2091, 0.4631], ["Si", 0.9791, 0.4659, 0.4569], ["Ge", 0.2386, 0.7914, 0.4564], ["Si", 0.4896, 0.9536, 0.4601], ["Ge", 0.761, 0.276, 0.4494], ["Si", 0.4912, 0.5023, 0.4571], ["Ge", 0.7178, 0.7029, 0.4624], ["Si", 0.1207, 0.36, 0.4143], ["Ge", 0.3858, 0.1137, 0.418], ["Si", 0.1029, 0.8937, 0.4097], ["Ge", 0.3581, 0.6283, 0.4155], ["Si", 0.6106, 0.3829, 0.4088], ["Ge", 0.8763, 0.1272, 0.4097], ["Si", 0.6165, 0.8523, 0.4119], ["Ge", 0.8779, 0.6149, 0.4141], ["Si", 0.0024, 0.2472, 0.365], ["Ge", 0.248, 0.0045, 0.3672], ["Si", 0.9984, 0.7482, 0.3675], ["Ge", 0.2412, 0.495, 0.3686], ["Si", 0.4978, 0.2441, 0.3676], ["Ge", 0.7425, 0.993, 0.3684], ["Si", 0.4928, 0.7387, 0.3661], ["Ge", 0.7453, 0.5017, 0.3654], ["Si", 0.1223, 0.125, 0.3204], ["Ge", 0.3778, 0.375, 0.3204], ["Si", 0.1223, 0.625, 0.3204], ["Ge", 0.3778, 0.875, 0.3204], ["Si", 0.6223, 0.125, 0.3204], ["Ge", 0.8778, 0.375, 0.3204], ["Si", 0.6223, 0.625, 0.3204], ["Ge", 0.8778, 0.875, 0.3204], ["Si", 0.0027, 0.0, 0.2747], ["Ge", 0.2472, 0.25, 0.2747], ["Si", 0.0027, 0.5, 0.2747], ["Ge", 0.2472, 0.75, 0.2747], ["Si", 0.5027, 0.0, 0.2747], ["Ge", 0.7472, 0.25, 0.2747], ["Si", 0.5027, 0.5, 0.2747], ["Ge", 0.7472, 0.75, 0.2747], ["Si", 0.1223, 0.375, 0.2289], ["Ge", 0.3778, 0.125, 0.2289], ["Si", 0.1223, 0.875, 0.2289], ["Ge", 0.3778, 0.625, 0.2289], ["Si", 0.6223, 0.375, 0.2289], ["Ge", 0.8778, 0.125, 0.2289], ["Si", 0.6223, 0.875, 0.2289], ["Ge", 0.8778, 0.625, 0.2289], ["Si", 0.0027, 0.25, 0.1831], ["Ge", 0.2472, 0.0, 0.1831], ["Si", 0.0027, 0.75, 0.1831], ["Ge", 0.2472, 0.5, 0.1831], ["Si", 0.5027, 0.25, 0.1831], ["Ge", 0.7472, 0.0, 0.1831], ["Si", 0.5027, 0.75, 0.1831], ["Ge", 0.7472, 0.5, 0.1831], ["Si", 0.1223, 0.125, 0.1373], ["Ge", 0.3778, 0.375, 0.1373], ["Si", 0.1223, 0.625, 0.1373], ["Ge", 0.3778, 0.875, 0.1373], ["Si", 0.6223, 0.125, 0.1373], ["Ge", 0.8778, 0.375, 0.1373], ["Si", 0.6223, 0.625, 0.1373], ["Ge", 0.8778, 0.875, 0.1373], ["Si", 0.0056, 0.9988, 0.0904], ["Ge", 0.2508, 0.2464, 0.0908], ["Si", 0.0034, 0.503, 0.0933], ["Ge", 0.2489, 0.7471, 0.0923], ["Si", 0.5106, 0.9955, 0.0906], ["Ge", 0.7436, 0.2511, 0.0915], ["Si", 0.5054, 0.5001, 0.0896], ["Ge", 0.7495, 0.7492, 0.0884], ["Si", 0.1254, 0.3814, 0.05], ["Ge", 0.3873, 0.1218, 0.0458], ["Si", 0.1256, 0.8673, 0.0453], ["Ge", 0.3828, 0.6304, 0.0462], ["Si", 0.6215, 0.3724, 0.0417], ["Ge", 0.8795, 0.1293, 0.0485], ["Si", 0.6306, 0.8767, 0.0403], ["Ge", 0.8952, 0.6314, 0.0441], ["Si", 0.9967, 0.2657, 0.0075], ["Ge", 0.2791, 0.9684, 0.0026], ["Si", 0.0347, 0.7331, 0.9937], ["Ge", 0.242, 0.5113, 0.0022], ["Si", 0.5253, 0.2199, 0.9976], ["Ge", 0.7563, 0.0219, 0.9951], ["Si", 0.4897, 0.7634, 0.9982], ["Ge", 0.7879, 0.4765, 0.0026], ["O", 0.407, 0.3659, 0.7725], ["O", 0.2204, 0.9719, 0.5636], ["O", 0.0032, 0.8276, 0.8461], ["O", 0.3928, 0.8636, 0.9783], ["Hf", 0.7437, 0.2653, 0.7536], ["Al", 0.349, 0.3431, 0.912], ["Al", 0.5936, 0.6641, 0.8174], ["Hf", 0.7459, 0.0266, 0.5276], ["O", 0.7861, 0.0857, 0.7302], ["O", 0.3774, 0.1405, 0.6697], ["O", 0.0498, 0.2895, 0.6531], ["Hf", 0.9722, 0.6442, 0.835], ["Hf", 0.3315, 0.8213, 0.546], ["O", 0.7792, 0.1731, 0.5724], ["O", 0.356, 0.0466, 0.7583], ["O", 0.0455, 0.5303, 0.498], ["Hf", 0.5394, 0.7768, 0.6995], ["Hf", 0.8911, 0.9286, 0.6995], ["O", 0.4418, 0.9665, 0.572], ["O", 0.4664, 0.0009, 0.8931], ["O", 0.1352, 0.6313, 0.9789], ["O", 0.7371, 0.6435, 0.7933], ["O", 0.177, 0.6348, 0.6539], ["N", 0.9077, 0.9645, 0.5022], ["O", 0.7804, 0.962, 0.8501], ["Hf", 0.0901, 0.6338, 0.5478], ["O", 0.1906, 0.002, 0.8674], ["N", 0.2888, 0.4588, 0.9501], ["O", 0.9757, 0.0406, 0.8771], ["O", 0.6576, 0.1066, 0.8948], ["Al", 0.5125, 0.1575, 0.9003], ["O", 0.5262, 0.2607, 0.5657], ["O", 0.1997, 0.2076, 0.7216], ["N", 0.016, 0.7925, 0.6798], ["O", 0.7796, 0.7516, 0.6838], ["O", 0.3644, 0.3734, 0.6912], ["O", 0.2981, 0.7923, 0.6123], ["N", 0.117, 0.0973, 0.4887], ["O", 0.9763, 0.2566, 0.8989], ["Hf", 0.3907, 0.3622, 0.555], ["O", 0.7462, 0.6072, 0.608], ["O", 0.7219, 0.4294, 0.5539], ["Al", 0.0644, 0.972, 0.834], ["O", 0.5132, 0.7464, 0.5668], ["N", 0.4486, 0.5997, 0.7946], ["O", 0.7836, 0.4271, 0.7206], ["O", 0.8811, 0.481, 0.8433], ["Hf", 0.4736, 0.4305, 0.8293], ["O", 0.6512, 0.373, 0.8005], ["O", 0.4294, 0.6327, 0.6721], ["O", 0.224, 0.9303, 0.6685], ["O", 0.0397, 0.0333, 0.7082], ["O", 0.2611, 0.2512, 0.5216], ["Hf", 0.047, 0.9156, 0.546], ["O", 0.0776, 0.1793, 0.9775], ["O", 0.5807, 0.0365, 0.8153], ["O", 0.2389, 0.2375, 0.9005], ["Hf", 0.0874, 0.654, 0.7173], ["O", 0.8729, 0.3754, 0.4738], ["O", 0.0918, 0.0575, 0.7855], ["N", 0.1491, 0.7874, 0.5107], ["O", 0.572, 0.813, 0.8367], ["O", 0.8665, 0.8767, 0.7617], ["Hf", 0.6774, 0.6588, 0.9132], ["O", 0.5158, 0.8918, 0.6484], ["O", 0.9073, 0.3657, 0.98], ["O", 0.6138, 0.8863, 0.7469], ["Hf", 0.8209, 0.1536, 0.8744], ["Al", 0.1801, 0.1313, 0.5501], ["Al", 0.7283, 0.4418, 0.8436], ["O", 0.4782, 0.5137, 0.5796], ["Al", 0.9212, 0.3825, 0.6856], ["O", 0.0374, 0.5467, 0.8976], ["O", 0.5946, 0.9884, 0.4952], ["O", 0.2508, 0.5822, 0.74], ["Hf", 0.9075, 0.6867, 0.6353], ["O", 0.7074, 0.9246, 0.5771], ["N", 0.0269, 0.7826, 0.5913], ["Hf", 0.6284, 0.6069, 0.5551], ["Hf", 0.4217, 0.5203, 0.7291], ["O", 0.4657, 0.2844, 0.871], ["O", 0.424, 0.4225, 0.4939], ["O", 0.5812, 0.2211, 0.7319], ["O", 0.7597, 0.3307, 0.8857], ["O", 0.9486, 0.55, 0.6824], ["O", 0.965, 0.6217, 0.7662], ["O", 0.3285, 0.4641, 0.8682], ["O", 0.1598, 0.8004, 0.7563], ["Hf", 0.877, 0.8721, 0.9004], ["Al", 0.6748, 0.2787, 0.5496], ["O", 0.9735, 0.8002, 0.9527], ["O", 0.8377, 0.0177, 0.9447], ["Hf", 0.7439, 0.9898, 0.783], ["Al", 0.151, 0.7971, 0.64], ["Hf", 0.2166, 0.5751, 0.9024], ["O", 0.6997, 0.2077, 0.4978], ["O", 0.3328, 0.8508, 0.827], ["Hf", 0.1989, 0.9653, 0.7339], ["O", 0.2571, 0.1671, 0.6022], ["Al", 0.0524, 0.1675, 0.7404], ["Al", 0.565, 0.883, 0.5924], ["O", 0.2666, 0.6242, 0.5558], ["O", 0.5922, 0.5887, 0.483], ["Hf", 0.334, 0.5932, 0.6187], ["N", 0.6111, 0.5503, 0.8639], ["O", 0.749, 0.71, 0.5193], ["N", 0.3749, 0.8689, 0.4812], ["O", 0.84, 0.3494, 0.634], ["Hf", 0.2343, 0.2785, 0.6551], ["O", 0.5996, 0.6098, 0.7219], ["O", 0.8047, 0.1717, 0.8093], ["O", 0.9637, 0.5464, 0.5895], ["O", 0.2884, 0.7334, 0.9074], ["Hf", 0.7829, 0.6081, 0.7327], ["Hf", 0.9175, 0.174, 0.617], ["Hf", 0.912, 0.4197, 0.9085], ["O", 0.6886, 0.8441, 0.9136], ["Al", 0.826, 0.4672, 0.5953], ["Hf", 0.3437, 0.0081, 0.6262], ["O", 0.84, 0.6966, 0.8817], ["Hf", 0.3149, 0.9034, 0.8964], ["O", 0.8642, 0.0326, 0.6454], ["O", 0.6362, 0.1308, 0.9866], ["O", 0.3977, 0.805, 0.7395], ["Hf", 0.2872, 0.6968, 0.794], ["Hf", 0.4062, 0.2168, 0.7314], ["O", 0.5552, 0.6799, 0.9618], ["O", 0.7778, 0.5286, 0.9459], ["Al", 0.6223, 0.9482, 0.8714], ["O", 0.2779, 0.4139, 0.609], ["O", 0.4596, 0.24, 0.9495], ["O", 0.9409, 0.2769, 0.732], ["O", 0.2268, 0.9985, 0.948], ["O", 0.0332, 0.1011, 0.5746], ["Hf", 0.4678, 0.9214, 0.7889], ["O", 0.1599, 0.6298, 0.8331], ["Hf", 0.1152, 0.13, 0.9152]]}, "structure_after_r2scan": {"lattice_angstrom": [[11.106, 0.0, 0.0], [0.0, 11.106, 0.0], [0.0, 0.0, 30.328]], "sites_fractional": [["Si", 0.9992, 0.0323, 0.4614], ["Ge", 0.2224, 0.2148, 0.4622], ["Si", 0.9797, 0.4719, 0.4564], ["Ge", 0.2422, 0.7977, 0.456], ["Si", 0.4913, 0.9592, 0.4591], ["Ge", 0.761, 0.2834, 0.4493], ["Si", 0.4934, 0.508, 0.4564], ["Ge", 0.7187, 0.7103, 0.4615], ["Si", 0.1197, 0.3631, 0.4141], ["Ge", 0.3866, 0.1196, 0.4187], ["Si", 0.1034, 0.897, 0.4102], ["Ge", 0.3566, 0.6314, 0.416], ["Si", 0.6107, 0.3866, 0.4085], ["Ge", 0.8733, 0.1318, 0.41], ["Si", 0.6152, 0.8555, 0.4112], ["Ge", 0.878, 0.6208, 0.414], ["Si", 0.0022, 0.2485, 0.3647], ["Ge", 0.2496, 0.0065, 0.3673], ["Si", 0.0003, 0.7513, 0.3672], ["Ge", 0.2424, 0.4957, 0.3682], ["Si", 0.4987, 0.2463, 0.3672], ["Ge", 0.7433, 0.9934, 0.3679], ["Si", 0.4925, 0.7392, 0.3657], ["Ge", 0.7473, 0.5037, 0.3651], ["Si", 0.1223, 0.125, 0.3204], ["Ge", 0.3778, 0.375, 0.3204], ["Si", 0.1223, 0.625, 0.3204], ["Ge", 0.3778, 0.875, 0.3204], ["Si", 0.6223, 0.125, 0.3204], ["Ge", 0.8778, 0.375, 0.3204], ["Si", 0.6223, 0.625, 0.3204], ["Ge", 0.8778, 0.875, 0.3204], ["Si", 0.0027, 0.0, 0.2747], ["Ge", 0.2472, 0.25, 0.2747], ["Si", 0.0027, 0.5, 0.2747], ["Ge", 0.2472, 0.75, 0.2747], ["Si", 0.5027, 0.0, 0.2747], ["Ge", 0.7472, 0.25, 0.2747], ["Si", 0.5027, 0.5, 0.2747], ["Ge", 0.7472, 0.75, 0.2747], ["Si", 0.1223, 0.375, 0.2289], ["Ge", 0.3778, 0.125, 0.2289], ["Si", 0.1223, 0.875, 0.2289], ["Ge", 0.3778, 0.625, 0.2289], ["Si", 0.6223, 0.375, 0.2289], ["Ge", 0.8778, 0.125, 0.2289], ["Si", 0.6223, 0.875, 0.2289], ["Ge", 0.8778, 0.625, 0.2289], ["Si", 0.0027, 0.25, 0.1831], ["Ge", 0.2472, 0.0, 0.1831], ["Si", 0.0027, 0.75, 0.1831], ["Ge", 0.2472, 0.5, 0.1831], ["Si", 0.5027, 0.25, 0.1831], ["Ge", 0.7472, 0.0, 0.1831], ["Si", 0.5027, 0.75, 0.1831], ["Ge", 0.7472, 0.5, 0.1831], ["Si", 0.1223, 0.125, 0.1373], ["Ge", 0.3778, 0.375, 0.1373], ["Si", 0.1223, 0.625, 0.1373], ["Ge", 0.3778, 0.875, 0.1373], ["Si", 0.6223, 0.125, 0.1373], ["Ge", 0.8778, 0.375, 0.1373], ["Si", 0.6223, 0.625, 0.1373], ["Ge", 0.8778, 0.875, 0.1373], ["Si", 0.0049, 0.9994, 0.0907], ["Ge", 0.2498, 0.248, 0.0911], ["Si", 0.0029, 0.5036, 0.0934], ["Ge", 0.2487, 0.7476, 0.0925], ["Si", 0.5088, 0.9976, 0.0905], ["Ge", 0.7437, 0.251, 0.0916], ["Si", 0.5043, 0.5012, 0.0897], ["Ge", 0.7496, 0.7496, 0.0889], ["Si", 0.1262, 0.384, 0.0497], ["Ge", 0.3841, 0.1241, 0.0451], ["Si", 0.1256, 0.8691, 0.0452], ["Ge", 0.3825, 0.6317, 0.0456], ["Si", 0.6217, 0.3734, 0.0414], ["Ge", 0.8808, 0.1309, 0.0481], ["Si", 0.6313, 0.8784, 0.0409], ["Ge", 0.894, 0.632, 0.0437], ["Si", 0.9975, 0.2684, 0.0075], ["Ge", 0.2786, 0.9694, 0.0024], ["Si", 0.0346, 0.7352, 0.9942], ["Ge", 0.241, 0.5144, 0.0019], ["Si", 0.525, 0.2214, 0.9981], ["Ge", 0.7546, 0.0246, 0.9956], ["Si", 0.4906, 0.7673, 0.9988], ["Ge", 0.7877, 0.4773, 0.0027], ["O", 0.4106, 0.3727, 0.7722], ["O", 0.222, 0.9821, 0.5633], ["O", 0.0022, 0.8327, 0.8464], ["O", 0.3929, 0.866, 0.9785], ["Hf", 0.746, 0.2735, 0.7537], ["Al", 0.3483, 0.3479, 0.9114], ["Al", 0.5949, 0.6708, 0.8178], ["Hf", 0.7464, 0.0358, 0.5269], ["O", 0.7869, 0.0952, 0.7304], ["O", 0.3797, 0.1493, 0.6689], ["O", 0.0518, 0.2989, 0.6535], ["Hf", 0.9721, 0.6493, 0.8352], ["Hf", 0.3334, 0.8302, 0.5458], ["O", 0.7806, 0.182, 0.5725], ["O", 0.3606, 0.0542, 0.7573], ["O", 0.0466, 0.5371, 0.4975], ["Hf", 0.5456, 0.7839, 0.6994], ["Hf", 0.8918, 0.9386, 0.6998], ["O", 0.4439, 0.9747, 0.5718], ["O", 0.4664, 0.006, 0.8937], ["O", 0.1355, 0.635, 0.9784], ["O", 0.7384, 0.6517, 0.7935], ["O", 0.18, 0.6447, 0.6538], ["N", 0.9088, 0.9725, 0.5026], ["O", 0.7802, 0.9681, 0.8508], ["Hf", 0.0923, 0.6423, 0.5471], ["O", 0.1898, 0.0048, 0.8671], ["N", 0.2873, 0.4629, 0.9493], ["O", 0.9754, 0.046, 0.8769], ["O", 0.6571, 0.1132, 0.8949], ["Al", 0.5117, 0.1625, 0.9008], ["O", 0.5268, 0.2693, 0.5654], ["O", 0.2015, 0.2117, 0.7214], ["N", 0.017, 0.8012, 0.6792], ["O", 0.7798, 0.7605, 0.6844], ["O", 0.3645, 0.3808, 0.6914], ["O", 0.2998, 0.8033, 0.6122], ["N", 0.1176, 0.1035, 0.4878], ["O", 0.9776, 0.2619, 0.8991], ["Hf", 0.3915, 0.3704, 0.5549], ["O", 0.746, 0.6174, 0.6078], ["O", 0.7226, 0.4378, 0.5542], ["Al", 0.0631, 0.9772, 0.8336], ["O", 0.5145, 0.7545, 0.5671], ["N", 0.4498, 0.6058, 0.7949], ["O", 0.7863, 0.4354, 0.7209], ["O", 0.8811, 0.4858, 0.843], ["Hf", 0.4738, 0.4366, 0.8295], ["O", 0.6524, 0.3788, 0.8008], ["O", 0.4336, 0.64, 0.6716], ["O", 0.2242, 0.9413, 0.6683], ["O", 0.0403, 0.0418, 0.7083], ["O", 0.2608, 0.26, 0.5204], ["Hf", 0.049, 0.9242, 0.5462], ["O", 0.078, 0.1831, 0.9769], ["O", 0.5819, 0.0437, 0.8157], ["O", 0.2407, 0.2396, 0.8999], ["Hf", 0.0898, 0.6649, 0.7175], ["O", 0.8734, 0.3818, 0.4736], ["O", 0.0929, 0.066, 0.7859], ["N", 0.1507, 0.7964, 0.5105], ["O", 0.5726, 0.8199, 0.8369], ["O", 0.8716, 0.8893, 0.7625], ["Hf", 0.6781, 0.6636, 0.9136], ["O", 0.519, 0.8984, 0.6485], ["O", 0.9065, 0.3671, 0.9801], ["O", 0.6179, 0.8958, 0.7467], ["Hf", 0.8211, 0.1594, 0.8751], ["Al", 0.1804, 0.1412, 0.5496], ["Al", 0.7285, 0.4472, 0.8441], ["O", 0.4793, 0.522, 0.5782], ["Al", 0.924, 0.3914, 0.6858], ["O", 0.037, 0.5516, 0.8971], ["O", 0.5968, 0.9954, 0.4937], ["O", 0.2533, 0.5913, 0.7396], ["Hf", 0.9097, 0.6951, 0.6352], ["O", 0.708, 0.9343, 0.5764], ["N", 0.0304, 0.7904, 0.5911], ["Hf", 0.6296, 0.6154, 0.5546], ["Hf", 0.4237, 0.5286, 0.7292], ["O", 0.467, 0.2907, 0.8716], ["O", 0.4272, 0.4288, 0.4936], ["O", 0.5843, 0.2316, 0.7305], ["O", 0.7606, 0.3365, 0.886], ["O", 0.951, 0.5586, 0.6823], ["O", 0.9665, 0.6308, 0.766], ["O", 0.3269, 0.4684, 0.8676], ["O", 0.1647, 0.8108, 0.7553], ["Hf", 0.8767, 0.8767, 0.9009], ["Al", 0.6759, 0.2871, 0.5499], ["O", 0.9725, 0.8027, 0.9534], ["O", 0.837, 0.0225, 0.945], ["Hf", 0.7461, 0.9989, 0.7836], ["Al", 0.1529, 0.8066, 0.64], ["Hf", 0.216, 0.5801, 0.9018], ["O", 0.6998, 0.2161, 0.498], ["O", 0.3354, 0.8582, 0.8265], ["Hf", 0.2011, 0.9773, 0.7337], ["O", 0.2586, 0.1773, 0.6014], ["Al", 0.0537, 0.1755, 0.7407], ["Al", 0.5665, 0.8914, 0.5925], ["O", 0.2684, 0.6335, 0.5557], ["O", 0.5948, 0.5946, 0.4818], ["Hf", 0.3371, 0.6028, 0.6186], ["N", 0.6115, 0.5562, 0.8641], ["O", 0.7495, 0.7184, 0.5184], ["N", 0.3774, 0.8746, 0.4809], ["O", 0.8417, 0.3603, 0.6343], ["Hf", 0.2367, 0.2866, 0.655], ["O", 0.6021, 0.6164, 0.7222], ["O", 0.8057, 0.1784, 0.8098], ["O", 0.9633, 0.5568, 0.5889], ["O", 0.2897, 0.7376, 0.9063], ["Hf", 0.7853, 0.6158, 0.7332], ["Hf", 0.9184, 0.1847, 0.6169], ["Hf", 0.9124, 0.4242, 0.9085], ["O", 0.6885, 0.8495, 0.9141], ["Al", 0.8257, 0.4775, 0.5956], ["Hf", 0.3444, 0.0169, 0.6254], ["O", 0.8401, 0.7011, 0.8824], ["Hf", 0.3151, 0.9081, 0.8959], ["O", 0.8669, 0.0434, 0.6454], ["O", 0.6342, 0.1314, 0.9861], ["O", 0.4046, 0.808, 0.74], ["Hf", 0.2892, 0.7048, 0.794], ["Hf", 0.4098, 0.2246, 0.7309], ["O", 0.5551, 0.6841, 0.9622], ["O", 0.7778, 0.5324, 0.9463], ["Al", 0.6223, 0.9543, 0.8719], ["O", 0.2808, 0.4232, 0.6092], ["O", 0.4593, 0.2441, 0.9501], ["O", 0.944, 0.2861, 0.7322], ["O", 0.2262, 0.001, 0.9478], ["O", 0.0343, 0.113, 0.5742], ["Hf", 0.4709, 0.9289, 0.7883], ["O", 0.1599, 0.6361, 0.8323], ["Hf", 0.1156, 0.1344, 0.9147]]}, "definitions": "The barrier for holes is the channel's valence edge less the insulator's, and that for electrons is the insulator's conduction edge less the channel's. By our own rule, the glass's valence edge passes over one filled level for every 20 anions, which in oxides usually puts it 0.2 to 0.7 eV under the highest, and with nitrogen can put it further. Its conduction edge passes over up to as many empty levels that are spread over fewer than ten atoms.", "run_times": ["r²SCAN and HSE06 on the channel's crystal in our DFT code (8 atoms): 40 s on 16 vCPUs (AMD EPYC).", "melt, quench and vibrations of the glass with PET-MAD, 6 runs (110 atoms): 923 to 3,833 s each on 4 vCPUs (AMD EPYC, Intel Xeon).", "r²SCAN relaxation of the glass in our DFT code, 6 runs (110 atoms): 188 to 719 s each on 16 vCPUs (AMD EPYC, Intel Xeon).", "levels of the glass in our DFT code, once with HSE06 and twice with dielectric-dependent PBE0, 6 runs (110 atoms): 466 to 1,047 s each on 16 vCPUs (AMD EPYC, Intel Xeon).", "melt and quench of the insulator on the channel with PET-MAD, 10 runs (225 atoms): 589 to 947 s each on 16 vCPUs (AMD EPYC, Intel Xeon).", "r²SCAN relaxation of the stack in our DFT code, 10 runs (225 atoms): 193 to 536 s each on 16 vCPUs (AMD EPYC, Intel Xeon)."]}